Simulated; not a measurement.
{"formula": "MnTi6S12", "space_group": "C2/m", "property": "electric field gradients and quadrupole couplings", "method": {"name": "r²SCAN", "program": "dft", "known_error": "In our tests on 74 crystals, none a known magnet or with a U, 83 quadrupole couplings lay typically 10% from the measured ones, but small ones can be far off, and in four salts with nearly degenerate d orbitals Fe's Mössbauer splittings were mostly 1.6 to 3 times too large."}, "notes": ["The gradients are for atoms at rest. Vzz is the tensor's principal value of largest size. A coupling is the size of eQVzz/h, for the isotope's tabulated quadrupole moment Q (Stone, IAEA, INDC(NDS)-0833, 2021). A site's number counts its element's sites in the structure's order.", "The gradients are those of the magnetic state, whose order, uneven filling of the orbitals or slight distortion can give a site a gradient or an asymmetry that the structure's symmetry forbids. Where it makes a site's atoms differ, the largest is given. An NQR line leaves out the hyperfine field of that order, which would split it.", "The remaining notes are on the crystal's structure and ground state.", "Without a U, r²SCAN can turn an insulating sulfide or selenide with moments into a metal, as r²SCAN did GaV₄S₈ in our tests, though most such metals had no gap in HSE06 either.", "r²SCAN can give a metal moments that are too large, or that the real one lacks, and can choose the wrong order."], "caution": "The crystal's structure or ground state is in some doubt; see the notes after the results.", "structure": {"cell": {"a": 13.29, "b": 10.269, "c": 5.935, "beta": 116.19}, "sites": [["Mn", "2a", 0, 0, 0], ["Ti", "4i", 0.2603, 0, 0.2589], ["Ti", "8j", 0.2483, 0.3334, 0.2547], ["S", "4i", 0.1313, 0, 0.4617], ["S", "4i", 0.3695, 0, 0.0293], ["S", "8j", 0.129, 0.3313, 0.4637], ["S", "8j", 0.1321, 0.1657, 0.9662]], "relaxed_in": "r²SCAN", "starting_structure": "a guess, made by putting other elements into another crystal's structure, and relaxing or resizing it with learned potentials"}, "values": {"sites": {"Mn": {"Vzz_1e21_V_per_m2": -1.99, "asymmetry": 0.14, "Vzz_axis": "at 50° to its shortest bond (to S)", "isotope": "55Mn", "quadrupole_coupling_size_MHz": 15.8, "highest_NQR_line_MHz": 4.73}, "Ti1": {"Vzz_1e21_V_per_m2": -2.06, "asymmetry": 0.07, "isotope": "49Ti", "quadrupole_coupling_size_MHz": 12.3, "highest_NQR_line_MHz": 2.63}, "Ti2": {"Vzz_1e21_V_per_m2": -1.98, "asymmetry": 0.2, "isotope": "49Ti", "quadrupole_coupling_size_MHz": 11.8, "highest_NQR_line_MHz": 2.52}, "S1": {"Vzz_1e21_V_per_m2": 2.45, "asymmetry": 0.12, "isotope": "33S", "quadrupole_coupling_size_MHz": 4.11, "highest_NQR_line_MHz": 2.06}, "S2": {"Vzz_1e21_V_per_m2": -1.09, "asymmetry": 0.32, "isotope": "33S", "quadrupole_coupling_size_MHz": 1.83, "highest_NQR_line_MHz": 0.93}, "S3": {"Vzz_1e21_V_per_m2": -1.13, "asymmetry": 0.61, "isotope": "33S", "quadrupole_coupling_size_MHz": 1.9, "highest_NQR_line_MHz": 1.0}, "S4": {"Vzz_1e21_V_per_m2": 2.53, "asymmetry": 0.14, "isotope": "33S", "quadrupole_coupling_size_MHz": 4.25, "highest_NQR_line_MHz": 2.13}}}, "ground_state": {"method": "r²SCAN", "program": "dft", "energy_above_hull_meV_per_atom": 0, "magnetic_order": "ferromagnetic", "kind_of_order_is_decided_in_this_method": false}, "notes_on_the_results": {"notes": ["By Löwdin's projections, Mn's d orbitals hold 5.38 electrons, and dxy + dx²−y² − (dxz + dyz)/2 − dz² is −0.06, with z along the axis of Vzz. These counts move charge from anions to cations, so they compare only between sites with like neighbours, and to about 0.03 electron. A positive imbalance makes Vzz more positive, but uneven p orbitals, which aren't counted, often outweigh it.", "At Ti1, Ti2, S1, S2, S3 and S4, a coarser mesh of k-points may change the gradient by up to a quarter, or by 0.04 × 10²¹ V/m² where it is small.", "The remaining notes are on the crystal's structure and ground state.", "The magnetic order is undecided, since the lowest states are too close to rank with confidence."]}, "run_times": {"this_property": ["r²SCAN single point with electric field gradients, 2 runs (19 atoms, spin-polarised): 71 s (288 k-points) and 3.8 min (540 k-points) on 16 vCPUs (AMD EPYC).", "r²SCAN single point (19 atoms, 704 k-points, spin-polarised): 3.9 min on 16 vCPUs (AMD EPYC).", "Together these used 2.4 vCPU-hours."]}}